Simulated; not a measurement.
{"formula": "Rb3K2NaBr6", "space_group": "C2/m", "property": "electric field gradients and quadrupole couplings", "method": {"name": "r²SCAN+rVV10", "program": "dft", "known_error": "In our tests on 74 crystals, 83 quadrupole couplings of various elements lay typically 10% from the measured ones, and within 25% four times in five, though small ones can be far off."}, "notes": ["The gradients are for atoms at rest. Vzz is the tensor's principal value of largest size. A coupling is the size of eQVzz/h, for the isotope's tabulated quadrupole moment Q (Stone, IAEA, INDC(NDS)-0833, 2021). A site's number counts its element's sites in the structure's order.", "The remaining notes are on the crystal's structure and ground state.", "The gap of a halide in r²SCAN+rVV10 is typically 25 to 35% too narrow, by our tests."], "values": {"sites": {"Rb1": {"Vzz_1e21_V_per_m2": -2.56, "asymmetry": 0.33, "isotope": "87Rb", "quadrupole_coupling_size_MHz": 8.25, "highest_NQR_line_MHz": 4.2}, "Rb2": {"Vzz_1e21_V_per_m2": -1.85, "asymmetry": 0.19, "isotope": "87Rb", "quadrupole_coupling_size_MHz": 5.97, "highest_NQR_line_MHz": 3.0}, "K": {"Vzz_1e21_V_per_m2": 0.67, "asymmetry": 0.05, "isotope": "39K", "quadrupole_coupling_size_MHz": 0.971, "highest_NQR_line_MHz": 0.486}, "Na": {"Vzz_1e21_V_per_m2": 0.061, "asymmetry": 0.55, "isotope": "23Na", "quadrupole_coupling_size_MHz": 0.154, "highest_NQR_line_MHz": 0.081}, "Br1": {"Vzz_1e21_V_per_m2": 2.31, "asymmetry": 0.36, "Vzz_axis": "towards a neighbouring Na", "isotope": "79Br", "quadrupole_coupling_size_MHz": 17.3, "highest_NQR_line_MHz": 8.81}, "Br2": {"Vzz_1e21_V_per_m2": 2.35, "asymmetry": 0.21, "Vzz_axis": "along its bonds to Na and Rb", "isotope": "79Br", "quadrupole_coupling_size_MHz": 17.5, "highest_NQR_line_MHz": 8.82}}}, "structure": {"cell": {"a": 8.052, "b": 13.936, "c": 8.111, "beta": 109.37}, "sites": [["Rb", "2a", 0, 0, 0], ["Rb", "4g", 0, 0.329, 0], ["K", "4h", 0, 0.1656, 0.5], ["Na", "2d", 0, 0.5, 0.5], ["Br", "4i", 0.2594, 0, 0.7307], ["Br", "8j", 0.2342, 0.3411, 0.7268]], "relaxed_in": "r²SCAN+rVV10", "starting_structure": "a calculated one from the Alexandria database"}, "ground_state": {"method": "r²SCAN+rVV10", "program": "dft", "energy_above_hull_meV_per_atom": 18, "magnetic_order": "none"}, "notes_on_the_results": {"notes": ["By Löwdin's projections, Br1's p orbital along the axis of Vzz holds 1.92 electrons, and the two across it 1.93 each on average; Br2's p orbital along the axis of Vzz holds 1.92 electrons, and the two across it 1.93 each on average. These counts move charge from anions to cations, so they compare only between sites with like neighbours, and to about 0.03 electron. In our tests an imbalance of under 0.2 electron followed the gradient poorly."]}, "run_times": {"this_property": ["r²SCAN+rVV10 single point with electric field gradients (12 atoms, 96 k-points): 13 s on 16 vCPUs (Intel Xeon).", "r²SCAN+rVV10 single point (12 atoms, 96 k-points): 17 s on 16 vCPUs (Intel Xeon).", "Together these used 8.0 vCPU-minutes."]}}